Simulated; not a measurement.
{"formula": "Rb2NbCl4F2", "space_group": "C2/m", "property": "Bader charges", "method": {"name": "r²SCAN+rVV10, with Bader's analysis of the density", "program": "our DFT code", "known_error": "In our tests on over 100 crystals, our DFT code's and VASP's mean charges of an element differed by 0.01 e in the median, and by about 0.3 e at most, in perchlorates, where our DFT code's match a calculation with all the electrons."}, "notes": ["A Bader charge is not an oxidation state: in a salt it's usually smaller, and in an alloy it also counts how the atoms share the space.", "Our own script averages the atoms' charges, and gives any maximum of the density on a bond between two like atoms of a non-metal or metalloid to those atoms.", "The remaining notes are on the crystal's structure and ground state.", "Without a U, the gap in r²SCAN+rVV10 of a compound with moments on an open d shell can be several times too narrow.", "r²SCAN+rVV10 can choose the wrong magnetic order, or give one to a crystal that really has none."], "values": {"mean_charges_e": {"Rb": 0.88, "Nb": 2.4, "Cl": -0.69, "F": -0.71}, "mean_basin_volumes_Å3": {"Rb": 26.5, "Nb": 11.4, "Cl": 31.6, "F": 17.3}}, "structure": {"cell": {"a": 8.945, "b": 10.079, "c": 6.751, "beta": 131.69}, "sites": [["Rb", "4g", 0, 0.2819, 0], ["Nb", "2c", 0, 0, 0.5], ["Cl", "4h", 0, 0.2439, 0.5], ["Cl", "4i", 0.1932, 0, 0.9791], ["F", "4i", 0.2502, 0, 0.5831]], "relaxed_in": "r²SCAN+rVV10", "starting_structure": "a calculated one, made by putting other elements into a structure from the Materials Project or the Crystallography Open Database and relaxing it with the learned potential PET-OMat"}, "ground_state": {"method": "r²SCAN+rVV10", "program": "our DFT code", "energy_above_hull_meV_per_atom": 0, "magnetic_order": "antiferromagnetic"}, "run_times": {"this_property": ["Our DFT code, r²SCAN+rVV10 single point with Bader charges (18 atoms, 96 k-points, spin-polarised): 45 s on 16 vCPUs (Intel Xeon)."]}}